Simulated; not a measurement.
{"formula": "V2RhPt3", "space_group": "Pmm2", "property": "relaxed structure and formation energy", "method": {"name": "r²SCAN", "program": "our DFT code", "known_error": "On magnetic metals in our tests, it missed measured formation enthalpies by 0.08 eV per atom and volumes by 2% on average. Its competing phases and elements may have used any of our builds. Put on one zero, their energies agreed within 0.13 meV per atom in nine of ten, but about one magnetic run in fifty ended in another state."}, "notes": ["A learned potential took the relaxation's first steps, and DFT finished it. No distortion of lower symmetry was looked for, except any that an order of spins or orbitals brings, so the crystal may be unstable against one.", "The values with spin–orbit coupling rest on a further run, with no atom moved and the spins started along c. All the others leave it out. In our tests on six compounds, our DFT code and VASP differed by 0.01 eV per atom on average in the coupling's effect on the formation energy.", "The hull is built from a list of measured and predicted phases of these elements, in the same method. Most of those were relaxed by a learned potential and then loosely by DFT, which in a few left the potential's cell as it was.", "In our tests the cohesive energies of 22 transition metals missed by 0.4 eV per atom on average, and a compound carries its elements' errors in proportion.", "The states at the Fermi level are averaged over about 0.1 eV.", "A label such as V1 counts that element's sites, in the structure's order.", "The formation energy is relative to bcc V, fcc Rh and fcc Pt.", "Our list of phases has no other structure of this formula, so none was compared."], "caution": "Some of these results are doubtful; see the notes after them.", "structure": {"cell": {"a": 2.717, "b": 3.75, "c": 8.398}, "sites": [["V", "1a", 0, 0, 0], ["V", "1d", 0.5, 0.5, 0.4886], ["Rh", "1a", 0, 0, 0.3376], ["Pt", "1a", 0, 0, 0.6542], ["Pt", "1d", 0.5, 0.5, 0.1636], ["Pt", "1d", 0.5, 0.5, 0.8382]], "relaxed_in": "r²SCAN", "before_relaxation": {"source": "a calculated one from the Open Quantum Materials Database", "space_group": "Pmm2", "cell": {"a": 2.729, "b": 3.755, "c": 8.419}, "sites": [["V", "1a", 0, 0, 0], ["V", "1d", 0.5, 0.5, 0.4882], ["Rh", "1a", 0, 0, 0.3374], ["Pt", "1a", 0, 0, 0.6545], ["Pt", "1d", 0.5, 0.5, 0.1618], ["Pt", "1d", 0.5, 0.5, 0.8396]]}}, "values": {"formation_energy_eV_per_atom": -0.546, "energy_above_hull_meV_per_atom": 34, "cohesive_energy_eV_per_atom": 5.85, "band_gap_eV": 0.0, "states_at_fermi_level_per_eV_per_atom": 0.68, "unenhanced_sommerfeld_coefficient_mJ_per_K2_per_mol_of_atoms": 1.61, "density_g_per_cm3": 15.33, "volume_Å3_per_atom": 14.26, "magnetic_order": "antiferromagnetic", "kind_of_order_is_decided_in_this_method": true, "net_moment_μB_per_formula_unit": 0.0, "formation_energy_with_spin_orbit_eV_per_atom": -0.536, "band_gap_with_spin_orbit_eV": 0.0, "states_at_fermi_level_with_spin_orbit_per_eV_per_atom": 0.71, "dimensions_of_bonding": 3, "is_polar": true, "nearest_neighbours_Å": {"V–Rh": 2.64, "Rh–Pt": 2.66, "V–Pt": 2.68}, "neighbours": {"V1": "9 Pt (4 at 2.68, 4 at 2.69 and 1 at 2.90 Å), 2 V at 2.72 Å and 1 Rh at 2.83 Å [cuboctahedron]", "V2": "4 Rh at 2.64 Å, 6 Pt (4 at 2.70, 1 at 2.73 and 1 at 2.94 Å) and 2 V at 2.72 Å [cuboctahedron]", "Rh": "5 V (4 at 2.64 and 1 at 2.83 Å), 5 Pt (1 at 2.66 and 4 at 2.74 Å) and 2 Rh at 2.72 Å [cuboctahedron]", "Pt1": "1 Rh at 2.66 Å, 5 V (4 at 2.70 and 1 at 2.90 Å) and 6 Pt (2 at 2.72 and 4 at 2.78 Å) [cuboctahedron]", "Pt2": "5 V (4 at 2.69 and 1 at 2.73 Å), 3 Pt (2 at 2.72 and 1 at 2.73 Å) and 4 Rh at 2.74 Å [cuboctahedron]", "Pt3": "5 V (4 at 2.68 and 1 at 2.94 Å) and 7 Pt (2 at 2.72, 1 at 2.73 and 4 at 2.78 Å) [cuboctahedron]"}, "lowest_mixture_of_other_formulas": [{"formula": "VPt2", "space_group": "Immm", "share_of_atoms": 0.6, "formation_energy_eV_per_atom": -0.615, "structure_is_from": "the Materials Project"}, {"formula": "V2Rh5Pt", "space_group": "Amm2", "share_of_atoms": 0.267, "formation_energy_eV_per_atom": -0.453, "structure_is_from": "OQMD"}, {"formula": "VPt", "space_group": "Pmma", "share_of_atoms": 0.133, "formation_energy_eV_per_atom": -0.678, "structure_is_from": "the Materials Project"}], "energy_above_that_mixture_meV_per_atom": 34}, "notes_on_the_results": {"notes": ["Only some starts reach its moments, and DFT often gives such a metal moments that the real one lacks, so this one's may not be real."]}, "run_times": {"relaxation_and_ground_state": ["The learned potential PET-OMat, first guess at the structure, which DFT may not use (6 atoms): 12 s on 4 vCPUs (AMD EPYC).", "Our DFT code, r²SCAN single point, 12 runs (6 atoms): from 10 s (504 k-points, light settings) to 31 s (504 k-points, spin-polarised, light settings) on 4 vCPUs (AMD EPYC), summing to 3.4 min.", "Our DFT code, r²SCAN single point, 9 runs (spin-polarised): from 13 s (12 atoms, 288 k-points, light settings) to 36 s (12 atoms, 504 k-points) on 16 vCPUs (AMD EPYC), summing to 3.6 min.", "Our DFT code, r²SCAN relaxation, 5 runs (spin-polarised, 5 steps): from 20 s (6 atoms, 420 k-points) to 34 s (12 atoms, 256 k-points) on 16 vCPUs (AMD EPYC), summing to 2.2 min.", "Our DFT code, r²SCAN single point with band energies (12 atoms, 504 k-points, bands at 212 k-points, spin-polarised): 64 s on 16 vCPUs (AMD EPYC).", "Our DFT code, r²SCAN single point with density of states (12 atoms, 135 k-points, 1,080-point k-mesh for the density of states, spin-polarised): 28 s on 16 vCPUs (AMD EPYC).", "Our DFT code, r²SCAN+SOC single point with density of states (12 atoms, 135 k-points, 1,080-point k-mesh for the density of states): 79 s on 16 vCPUs (AMD EPYC).", "Together these used 2.5 vCPU-hours."]}}